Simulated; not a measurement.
{"formula": "BaNi4Sb12", "space_group": "Im-3", "property": "relaxed structure and formation energy", "method": {"name": "r²SCAN", "program": "dft", "known_error": "On compounds other than oxides and halides in our tests, it missed measured formation enthalpies by 0.06 eV per atom and volumes by 1.6% on average. Its competing phases and elements may have used any of our builds. Put on one zero, their energies agreed within 0.13 meV per atom in nine of ten, but about one magnetic run in fifty ended in another state."}, "notes": ["A learned potential took the relaxation's first steps, and DFT finished it. No distortion of lower symmetry was looked for, except any that an order of spins or orbitals brings, so the crystal may be unstable against one.", "The values with spin–orbit coupling rest on a further run, with no atom moved. All the others leave it out.", "The hull is built from a list of measured and predicted phases of these elements, in the same method. Most of those were relaxed by a learned potential and then loosely by DFT, which in a few left the potential's cell as it was.", "In our tests the cohesive energies of 22 transition metals missed by 0.4 eV per atom on average, and a compound carries its elements' errors in proportion.", "The states at the Fermi level are averaged over about 0.1 eV.", "The formation energy is relative to bcc Ba, ferromagnetic fcc Ni and rhombohedral Sb.", "Our list of phases has no other structure of this formula, so none was compared."], "structure": {"cell": {"a": 9.315}, "sites": [["Ba", "2a", 0, 0, 0], ["Ni", "8c", 0.25, 0.25, 0.25], ["Sb", "24g", 0, 0.1626, 0.3423]], "relaxed_in": "r²SCAN", "before_relaxation": {"source": "a calculated one from the Alexandria database", "space_group": "Im-3", "cell": {"a": 9.381}, "sites": [["Ba", "2a", 0, 0, 0], ["Ni", "8c", 0.25, 0.25, 0.25], ["Sb", "24g", 0, 0.1631, 0.3413]]}}, "values": {"formation_energy_eV_per_atom": -0.247, "energy_above_hull_meV_per_atom": 52, "cohesive_energy_eV_per_atom": 3.26, "band_gap_eV": 0.0, "states_at_fermi_level_per_eV_per_atom": 0.67, "unenhanced_sommerfeld_coefficient_mJ_per_K2_per_mol_of_atoms": 1.59, "density_g_per_cm3": 7.53, "volume_Å3_per_atom": 23.77, "magnetic_order": "none", "formation_energy_with_spin_orbit_eV_per_atom": -0.244, "band_gap_with_spin_orbit_eV": 0.0, "states_at_fermi_level_with_spin_orbit_per_eV_per_atom": 0.68, "dimensions_of_bonding": 3, "is_polar": false, "nearest_neighbours_Å": {"Ni–Sb": 2.61, "Ba–Sb": 3.53}, "neighbours": {"Ba": "12 Sb at 3.53 Å", "Ni": "6 Sb at 2.61 Å [octahedron, angles 83 to 97°]", "Sb": "2 Ni at 2.61 Å (126° apart), 2 Sb at 2.94 and 3.03 Å and 1 Ba at 3.53 Å [4 more Sb at 3.47 Å]"}, "lowest_mixture_of_other_formulas": [{"formula": "NiSb2", "space_group": "Pnnm", "share_of_atoms": 0.706, "formation_energy_eV_per_atom": -0.193, "structure_is_from": "the Materials Project"}, {"formula": "BaSb3", "space_group": "C2/m", "share_of_atoms": 0.235, "formation_energy_eV_per_atom": -0.694, "structure_is_from": "the Materials Project"}, {"formula": "Sb", "share_of_atoms": 0.059}], "energy_above_that_mixture_meV_per_atom": 52}, "notes_on_the_results": {"notes": ["The relaxed crystal is itself among the listed phases, one built by analogy with a form of BaFe₄Sb₁₂.", "No lower state came from starting with parallel or opposed spins."]}, "run_times": {"relaxation_and_ground_state": ["The learned potential PET-OMat, first guess at the structure, which DFT may not use (17 atoms): 8 s on 4 vCPUs (Intel Xeon).", "r²SCAN single point, 7 runs (17 atoms): from 10 s (5×5×5 k-mesh, light settings) to 33 s (5×5×5 k-mesh, spin-polarised, light settings) on 4 vCPUs (Intel Xeon), summing to 2.3 min.", "r²SCAN single point, 3 runs (spin-polarised, light settings): from 14 s to 37 s (both of those: 34 atoms, 54 k-points) on 16 vCPUs (Intel Xeon), summing to 80 s.", "r²SCAN relaxation (17 atoms, 5×5×5 k-mesh, 4 steps): 11 s on 16 vCPUs (Intel Xeon).", "r²SCAN single point with band energies (17 atoms, 5×5×5 k-mesh, bands at 35 k-points): 18 s on 16 vCPUs (Intel Xeon).", "r²SCAN single point with density of states (17 atoms, 4×4×4 k-mesh, 8×8×8 k-mesh for the density of states): 23 s on 16 vCPUs (Intel Xeon).", "r²SCAN+SOC single point with density of states (17 atoms, 4×4×4 k-mesh, 8×8×8 k-mesh for the density of states): 42 s on 16 vCPUs (Intel Xeon).", "Together these used 56 vCPU-minutes."]}}